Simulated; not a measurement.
{"formula": "C19H13Cl2NO2S", "space_group": "P-1", "property": "Bader charges", "method": {"name": "r²SCAN+rVV10, with Bader's analysis of the density", "program": "our DFT code", "known_error": "In our tests on over 100 crystals, our DFT code's and VASP's mean charges of an element differed by 0.01 e in the median, and by about 0.3 e at most, in perchlorates, where our DFT code's match a calculation with all the electrons."}, "notes": ["Sites are numbered by element in the order of the structure's list, and are given only where an element's atoms differ by 0.05 e or more.", "A Bader charge is not an oxidation state: in a salt it's usually smaller, and in an alloy it also counts how the atoms share the space.", "Our own script averages the atoms' charges, and gives any maximum of the density on a bond between two like atoms of a non-metal or metalloid to those atoms.", "The remaining notes are on the crystal's structure and ground state.", "In a crystal of molecules, the gap in r²SCAN+rVV10 was typically 35 to 45% narrower than by G₀W₀ in our tests."], "values": {"mean_charges_e": {"C": 0.16, "H": 0.07, "O": -1.2, "N": -1.3, "S": 0.12, "Cl": -0.21}, "charges_of_unlike_sites_e": {"C1": -0.2, "C2": -0.02, "C3": -0.02, "C4": -0.02, "C5": -0.02, "C6": -0.03, "C7": -0.03, "C8": -0.05, "C9": 0.31, "C10": -0.03, "C11": -0.04, "C12": -0.12, "C13": 0.06, "C14": -0.03, "C15": -0.04, "C16": 1.54, "C17": 0.14, "C18": 1.54, "C19": 0.13, "H1": 0.06, "H2": 0.1, "H3": 0.06, "H4": 0.07, "H5": 0.05, "H6": 0.08, "H7": 0.08, "H8": 0.08, "H9": 0.06, "H10": 0.06, "H11": 0.12, "H12": 0.06, "H13": 0.05}, "mean_basin_volumes_Å3": {"C": 9.5, "H": 6.3, "O": 19.0, "N": 11.7, "S": 27.1, "Cl": 28.0}}, "structure": {"cell": {"a": 8.071, "b": 8.416, "c": 13.194, "alpha": 71.59, "beta": 77.32, "gamma": 85.24}, "sites": [["C", "2i", 0.0022, 0.3948, 0.3332], ["C", "2i", 0.0598, 0.4108, 0.8673], ["C", "2i", 0.0813, 0.4824, 0.1375], ["C", "2i", 0.1397, 0.4993, 0.6706], ["C", "2i", 0.1141, 0.3844, 0.2381], ["C", "2i", 0.1696, 0.4019, 0.7718], ["C", "2i", 0.189, 0.8457, 0.2101], ["C", "2i", 0.2009, 0.9618, 0.2633], ["C", "2i", 0.2159, 0.9677, 0.6765], ["C", "2i", 0.2321, 0.8899, 0.097], ["C", "2i", 0.2541, 0.1239, 0.2032], ["C", "2i", 0.2538, 0.2053, 0.382], ["C", "2i", 0.2579, 0.2569, 0.2567], ["C", "2i", 0.2905, 0.0499, 0.0369], ["C", "2i", 0.3011, 0.1661, 0.0897], ["C", "2i", 0.4102, 0.776, 0.7843], ["C", "2i", 0.4123, 0.3187, 0.3594], ["C", "2i", 0.4405, 0.7902, 0.6019], ["C", "2i", 0.4366, 0.3382, 0.2363], ["H", "2i", 0.0819, 0.3319, 0.9459], ["H", "2i", 0.1418, 0.9562, 0.7579], ["H", "2i", 0.1465, 0.7201, 0.2574], ["H", "2i", 0.1664, 0.4789, 0.0624], ["H", "2i", 0.1671, 0.9255, 0.3517], ["H", "2i", 0.2241, 0.4918, 0.5962], ["H", "2i", 0.138, 0.9391, 0.6269], ["H", "2i", 0.2238, 0.8001, 0.0552], ["H", "2i", 0.2644, 0.0948, 0.6382], ["H", "2i", 0.2792, 0.3183, 0.7756], ["H", "2i", 0.2842, 0.0742, 0.4203], ["H", "2i", 0.3297, 0.0823, 0.9489], ["H", "2i", 0.3496, 0.2897, 0.0431], ["O", "2i", 0.344, 0.8001, 0.8693], ["O", "2i", 0.4075, 0.8288, 0.512], ["N", "2i", 0.3563, 0.8483, 0.6864], ["S", "2i", 0.0538, 0.2601, 0.4545], ["Cl", "2i", 0.3843, 0.4994, 0.3995], ["Cl", "2i", 0.4724, 0.5367, 0.1396]], "relaxed_in": "r²SCAN+rVV10", "starting_structure": "a measured one from the Crystallography Open Database"}, "ground_state": {"method": "r²SCAN+rVV10", "program": "our DFT code", "energy_above_hull_meV_per_atom": 267, "magnetic_order": "none"}, "notes_on_the_results": {"notes": ["The basins leave out 5% of the cell, where the density is under 0.001 electrons per bohr³.", "The remaining notes are on the crystal's structure and ground state.", "Its volume ends 6% smaller than in the measured structure from which it began. The calculation leaves out thermal and zero-point expansion."]}, "run_times": {"this_property": ["Our DFT code, r²SCAN+rVV10 single point with Bader charges (76 atoms, 72 k-points): 1.8 min on 16 vCPUs (Intel Xeon)."]}}